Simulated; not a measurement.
{"formula": "Ag2CdGeTeSe3", "space_group": "Cm", "property": "lattice thermal conductivity", "of": {"temperature_K": 600}, "method": {"name": "the phonons' Boltzmann equation with three-phonon, four-phonon and isotope scattering, and wave-like tunnelling between branches, on forces from r²SCAN+rVV10", "program": "The DFT code, phono3py 4.13 and FourPhonon 1.3, with our own scripts for the force constants", "known_error": "In our tests near 300 K, some in PBEsol, crystals that were too anharmonic for this method or had imaginary modes came out at 0.3 to 4 times the measured value."}, "notes": ["Te and Se are ordered here on sites with like surroundings, over which a real sample may mix them at random. The conductivity is the ordered model's. Scattering by disorder is left out, so the disordered alloy's may be several times lower, above all where it mixes unlike masses.", "An element's sites are numbered in the order in which the structure lists them.", "Wavevectors q are in the reciprocal axes of the conventional cell.", "The values leave out spin–orbit coupling.", "The remaining notes are on the crystal's structure and ground state.", "r²SCAN+rVV10 puts Cu's and Ag's filled d levels too high, so such a compound's gap is typically 0.6 to 1.1 eV too narrow, and can close."], "caution": "Some of these results are doubtful; see the notes after them.", "structure": {"cell": {"a": 8.529, "b": 8.358, "c": 7.38, "beta": 124.12}, "sites": [["Ag", "4b", 0, 0.2287, 0], ["Cd", "2a", 0.4705, 0, 0.4801], ["Ge", "2a", 0.9653, 0, 0.4816], ["Te", "2a", 0.3313, 0, 0.7476], ["Se", "2a", 0.8499, 0, 0.7087], ["Se", "4b", 0.3644, 0.2721, 0.2451]], "relaxed_in": "r²SCAN+rVV10", "starting_structure": "a calculated one from the Open Quantum Materials Database"}, "values": {"conductivity_W_per_m_K": null}, "ground_state": {"method": "r²SCAN+rVV10", "program": "dft", "energy_above_hull_meV_per_atom": 40, "magnetic_order": "none"}, "notes_on_the_results": {"notes": ["The conductivity isn't settled, since in displacements as large as thermal motion's at 600 K the cubic forces are 33.2% of the harmonic ones, and we trust force constants of the lattice at rest only up to 30%. The fitted force constants give no imaginary phonon.", "Its phonons' widths are on average 33.3% of their frequencies, counting none as over 100%, where we trust this perturbation theory only up to 8%. Without four-phonon scattering, whose calculated rates are unsure once they are so high, the mean width would be 17.1%. The solution itself came to 0.32 W/(m K), as a mean over directions. That and the figures below may be far off, and count as no values. In our tests, crystals that were too anharmonic mostly came out at 0.4 to 0.9 times their measured conductivities, but CuI at 4 times. The force constants were fitted to the forces in 178 randomly displaced supercells, without the long-range forces of Born charges, for which the crystal's gap in r²SCAN+rVV10 is too narrow.", "By direction, the solution came to 0.32 W/(m K) along a, 0.35 along b and 0.29 along c.", "The heat capacity is 1.51 MJ/(m³ K). In displacements as large as classical thermal motion's, the cubic forces are 33% of the harmonic ones. The strongest bonds set that figure, which says little of a loosely held atom. Over all the modes, most of which carry little heat, the phonons' widths are on average 33.3% of their frequencies, and would be 17.1% without four-phonon scattering. Four-phonon collisions make 46% of the scattering of those that carry the heat.", "Half of the heat is carried by phonons below 52 cm⁻¹, and nine tenths below 99, in a spectrum that reaches 274 and whose widest gap runs from 188 to 234. Half is carried by free paths of over 0.82 nm, in modes that hold 2.4% of the heat capacity. Half is carried by phonons that are faster than 1.2 km/s, and half by those that live longer than 0.55 ps. These medians follow whichever modes still carry the heat, so more scattering can raise them.", "By frequency, in steps of 20 cm⁻¹ from zero, the shares of the heat are 23, 19, 16, 19, 13, 4, 0, 1 and 1%, with 4% above 180. By branch, counted from the lowest at each wavevector, the first 6 carry 8, 18, 7, 3, 5 and 7%, and the other 18 together 51%.", "These are the 8 modes with the largest shares of the heat on this mesh of 1,458 wavevectors, each with its number of equivalent wavevectors, its frequency, speed and lifetime, and their joint share: branch 1 at q = (0, 1/9, 0), ×2, 4 cm⁻¹, 0.97 km/s, 34 ps, 1.9%; branch 2 at q = (0, 1/9, 0), ×2, 8 cm⁻¹, 1.8 km/s, 7.7 ps, 1.4%; branch 2 at q = (1/9, 0, −1/9), ×2, 7 cm⁻¹, 1.4 km/s, 10 ps, 1.4%; branch 2 at q = (1/9, 0, 0), ×2, 8 cm⁻¹, 1.4 km/s, 8.1 ps, 1.1%; branch 1 at q = (1/9, 1/9, −1/9), ×4, 8 cm⁻¹, 1.6 km/s, 3.4 ps, 0.9%; branch 2 at q = (1/9, 2/9, −1/9), ×4, 16 cm⁻¹, 1.7 km/s, 3.5 ps, 0.9%; branch 3 at q = (1/9, 0, 0), ×2, 19 cm⁻¹, 3.5 km/s, 1.0 ps, 0.8%; branch 3 at q = (0, 0, 1/9), ×2, 18 cm⁻¹, 2.9 km/s, 1.4 ps, 0.8%. The modes nearest Γ also stand for the longer waves that the mesh misses, so their shares, and those of the lowest frequencies, depend on the mesh. The four-phonon rates are sampled at random, so the lifetime and share of a mode that is scattered mostly that way can be far off.", "It would be 25% higher without four-phonon scattering, the same with one isotope of each element, and the same by relaxation times, which treat every collision as resisting the flow. Tunnelling between modes gives 78% of it, or 0.25 W/(m K), which is left out of the shares of the heat above. In grains of 100 nm, whose walls scatter every phonon, it is 0.32 W/(m K), or 100% as much. Of the heat in those grains, tunnelling aside, half is carried below 53 cm⁻¹ and nine tenths below 100, and the lowest three branches carry 32%. With the bulk crystal's tunnelling, the conductivity within such a grain is 0.31 W/(m K) along a, 0.35 along b and 0.29 along c. Tunnelling isn't calculated again for the mean values without four-phonon scattering, with one isotope of each element and in grains, but is held at 0.25 W/(m K).", "By the fitted force constants, the lowest optical mode at Γ is 18 cm⁻¹, moving the atoms mostly along b, with 35% of its kinetic energy on Ag, 29% on Cd and 22% on Se (20% on Se2); and the lowest mode of the waves that double the cell, at q = (0, 0, 1/2), is 12 cm⁻¹, with 68% of its kinetic energy on Ag, 18% on Se (12% on Se2) and 14% on Te. Under 40 cm⁻¹ the fit can be off by tens of cm⁻¹, and can hide a weak instability.", "At 600 K its phonons are strongly damped. Heat then also shifts their frequencies, which is left out, and can change the value by a third or more.", "In its harmonic spectrum, by frozen waves, a mode at Γ or on the zone's boundary is too soft, beside the calculation's noise, to be sure of its frequency or that it's real."]}, "run_times": {"this_property": ["Drawing of randomly displaced supercells: 1 s on 4 vCPUs (AMD EPYC).", "r²SCAN+rVV10 single point, 182 runs: from 18 s (32 atoms, 16 k-points) to 1.7 min (40 atoms, 60 k-points) on 16 vCPUs (AMD EPYC), summing to 1.8 h.", "phono3py and FourPhonon, phonon Boltzmann transport with three-phonon scattering and randomly sampled four-phonon processes, after a fit of force constants to given forces (8 atoms, 1,458 three-phonon q-points): 5.8 min on 16 vCPUs (Intel Xeon).", "Together these used 30 vCPU-hours."]}}